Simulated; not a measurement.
{"title": "Selective deposition: a molecule's loss from a full layer of BuPO₃H₂ [butylphosphonic acid] on wurtzite CoO(0001) with 5.7 bridging OH per nm² (a model of cobalt's native oxide), by H₂O [water]", "notation": "A star marks what is bound to the surface. Where an atom or a bond is called the face's, it may be the layer's.", "scope": "Only a few sorts of loss were searched, and “the by-product” is whatever leaves the layer. No other isomer of what leaves was searched.", "series": [{"series": "Selective deposition: a molecule's loss from a layer of BuPO₃H₂ [butylphosphonic acid] on each surface, by H₂O [water]", "what_changes": "the surface"}, {"series": "Selective deposition: a molecule's loss from a layer of each inhibitor on wurtzite CoO(0001) with 5.7 bridging OH per nm² (a model of cobalt's native oxide), by H₂O [water]", "what_changes": "the inhibitor"}, {"series": "Selective deposition: a molecule's loss from a layer of BuPO₃H₂ [butylphosphonic acid] on wurtzite CoO(0001) with 5.7 bridging OH per nm² (a model of cobalt's native oxide), by each co-reactant", "what_changes": "the co-reactant"}], "method": {"slab": "The slab was cut from the bulk crystal, with 3 bilayers, an OH across each pair of top Co, and H on half of its back's O, so that every Co is Co(II) with four bonds. The whole slab was relaxed, and its lowest bilayer then held. An anneal with a learned potential moved half of the OH to other pairs, which r²SCAN+rVV10 found lower. Its moments are opposed, in the lowest collinear order that a search found, and its lattice is kept hexagonal. It carries a layer of PC₄H₁₀O₃ and H from BuPO₃H₂, held by O–Co bonds (BuPO₃H₂ → PC₄H₁₀O₃* + H*), with 4 in the cell, or 2.8 per nm². Learned potentials proposed that packing, and it's full by our own criterion. For each sort of loss up to three molecules were tried, from the half that the potential finds better held (or the nearest pairs, for a disulfide), and the easiest is given. A weaker one may go sooner, and the last ones later. For this record DFT relaxed all but the 40 held atoms of the slab's 196 (Co₄₈P₄C₁₆H₆₀O₆₈), in a periodic cell of 12.74 by 12.74 Å at 120° (1.40 nm²) that is 30 Å high.", "dft": "Plane-wave PAW DFT in our DFT code, with a cutoff of 540 eV (around which the plane waves fade out), the Γ point alone, Gaussian smearing of 0.01 eV and a dipole correction. Each gas is one molecule in a box, at the same cutoff. Structures were converged on r²SCAN+rVV10's own forces, to 0.03 eV/Å unless a doubt says otherwise, by our optimiser, in which a learned potential only chooses the next point. Each energy is then a single point with a search for lower electronic states, magnetic ones included. That search keeps the slab's magnetic order. The values in HSE06-D3(BJ), optB88-vdW and rev-vdW-DF2 are such single points on r²SCAN+rVV10's structures, and not those methods' own minima or saddles. ωB97M-V was run only where r²SCAN+rVV10 gives the slab a gap of over 1.2 eV in all the states concerned.", "search_for_poses": "The bound state is the lowest unreacted one that the searches for reactions met, so only places near the reacting sites were tried.", "search_for_reactions": "The sorts of reaction were chosen by rule, from the molecule's groups and the face's sites. Each was searched with the potential PET-MAD (PET-MAD-S 1.6, learned from r²SCAN without spin), with D3(BJ) added, from many docked starts at a few sites of each kind, by climbing from half-made bonds and by driving them. DFT followed the likeliest paths of the likeliest sorts, going by their tops and by how firmly their products are held. A product is its own path's, where one was joined, and a lower one may lie at another site. A saddle has a negative curvature in DFT, and was followed down on both sides. No barrier was searched for between the gas, the bound state and a path's own start. A lower path, or another reaction altogether, may exist.", "warnings": "The optimiser's points go through the program's interface for dynamics, which can warn of a trajectory's energy whenever the search jumps to an unrelated structure. A real change of electronic state at a given structure shows against its single point, and is then listed as a doubt.", "states": "All of these are r²SCAN+rVV10's, unless a key names another method. An atom's number is its place in the cell, and a bonded neighbour is any atom within about 1.3 times the sum of the covalent radii, which at a saddle can be a mere contact. An imaginary wavenumber is from DFT's curvature along a direction that the optimiser's model gave, so its size is a lower limit. Atoms' moments are Hirshfeld's. A slab's gap and edges are those of the whole thin slab at its k-points, surface states and underside included, so they aren't the material's own. Where a molecule has no bound empty level, its LUMO is a state of its box. The dipole is the whole cell's, and is positive where its positive end is on top. Positions are those of the molecule and the atoms that hold it, with the vacuum along +z."}, "known_errors": ["This method's transition states missed our check against measurements: r²SCAN+rVV10 put 18 of 19, mostly of small molecules on silicon and metals, lower against the gas than experiments do, and was off by 0.38 eV on average (76% of their mean size, or 3.7 decades in a rate at 250 °C), and rev-vdW-DF2 by 0.30 eV (59%). A second check judged r²SCAN+rVV10's mean errors by pass marks that we fixed beforehand. Its measurements are mostly of small molecules, and its desorptions mostly of weakly bound ones, near 200 K. The 55 free-energy barriers to desorption from metals were 22% off, mostly too high, which passes, but is no better than guessing one value for all (rev-vdW-DF2 was 30% off, mostly too low, and misses). Without Au and Ag r²SCAN+rVV10's error is 32%, which would miss. The 31 on bare oxides and graphite were 18% off, which passes (rev-vdW-DF2 was 29% off, and misses). The 20 prefactors of desorption were 1.5 decades off, mostly too high, which only just passes, but is no better than guessing one value for all. The 16 free-energy barriers to a first reaction on metals were 26% off, mostly too low, which misses (rev-vdW-DF2 was 26% off, mostly too low, and misses). The 14 free-energy barriers to a layer's decomposition on metals were 51% off, mostly too high, which misses, and is no better than guessing one value for all (rev-vdW-DF2 was 50% off, and misses). The worst was four times too high, in a perfect layer that left its fragments no free site, and 3 more layers gave no value. The 10 chances that a precursor reacts at a collision were 4.2 decades off, too high in 8, which misses, and is no better than guessing one value for all (rev-vdW-DF2 was 4.0 decades off, too high in 8, and misses). About half of those references are our estimates from the dose that saturates a face, whereas the calculation is for its best site. The 12 chances that H₂ or CH₄ reacts at a collision with a metal were 1.6 decades off, too high in 12, which passes (rev-vdW-DF2 was 1.0 decades off, too high in 10, and passes). The 43 full layers' densities were 27% off, which misses. On metals the outcome was right for 42 of 43 molecules that react on heating, and 18 of 27 that leave whole, which misses. Another 5 of its slowest cases hadn't ended. No rate was checked for a precursor of Mo, Ru or Hf, on a native oxide, or for any precursor on a layer.", "Four cases with cobalt's spin, three of them on its oxide, were repeated in VASP as r²SCAN+rVV10 single points. Of their 14 energies, 12 agree within 0.03 eV (by 1% of their mean size, on average). The other two are 0.4 and 1.1 eV higher in VASP (32% and 24%), which kept another spin in the first, and probably another electronic state in the second. Two repeats on the metal didn't finish.", "Outside the rates, energies are electronic ones, extrapolated to no smearing, with no zero-point, thermal or entropy terms and no spin–orbit coupling. They hold for this slab and coverage, and the slab's size wasn't varied for this case.", "The layer is one small, perfect patch, and its neighbours' rearranging adds noise to every energy. A molecule beside a gap, a step or an earlier loss may go much sooner. One that has made further bonds to the face or to its neighbours, which this layer leaves out, may go much later.", "These are calculated steps on ideal slabs, and no forecast of whether or where a film grows, even where the methods agree. A rule that we built on such steps called 22 of 50 published cases of selective deposition rightly (44%), where always saying “no selectivity” gets 25.", "On the cobalt oxide, rev-vdW-DF2 and optB88-vdW nearly close the slab's gap (to 0.1 and 0.2 eV, against 0.9 in r²SCAN+rVV10 and 2.6 in HSE06-D3(BJ)), so their values there deserve less trust. For two layers' loss by heat they put the products 0.4 to 1.1 eV (18 to 36%) below r²SCAN+rVV10's, where HSE06-D3(BJ) put them 0.3 eV above."], "doubts": ["A real native oxide is disordered, has the metal beneath it, and is closer to Co(OH)₂ and rock-salt CoO, whose Co has six bonds. Wurtzite stands in for those because a rock-salt slab had several orbital states within about 0.1 eV, between which repeated runs differed. No Hubbard U is applied to Co.", "Some of these results are doubtful; see the notes after them."], "binding": {"value": {"quantity": "adsorption energy, which is negative where it binds. With its sign turned it's the barrier to desorption, if none lies in the way of adsorption", "eV": {"r²SCAN+rVV10": -0.48, "HSE06-D3(BJ)": -0.36, "optB88-vdW": -0.59, "rev-vdW-DF2": -0.53}, "agreement": "The slab's 4 methods with dispersion agree on the sign, and span 0.23 eV, or 48% of r²SCAN+rVV10's value."}, "held_by": "1 bond between its O and the face's Co, 2 hydrogen bonds between its H and the face's O and 1 hydrogen bond between its O and the face's H", "shortest_distances_Å": {"its O to the face's Co": 2.14, "its H to the face's O": 1.82, "its O to the face's H": 2.12}, "states": {"the surface alone": {"bonded_neighbours_Å": {"Co87": "O71 2.02, O72 2.03, O67 2.05, O107 2.06, O109 2.12", "O164": "P163 1.55, Co88 2.06"}, "bader_charges_e": {"Co87": 1.37, "O164": -1.53}, "moments_muB": {"cell": 0.0, "Co87": -2.59, "Co86": 2.59, "Co82": -2.57, "Co93": 2.55}, "gap_eV": {"r²SCAN+rVV10": 0.97, "HSE06-D3(BJ)": 2.67}, "band_edges_from_the_vacuum_eV": {"r²SCAN+rVV10": {"highest_filled": -3.77, "lowest_empty": -2.8}, "HSE06-D3(BJ)": {"highest_filled": -4.96, "lowest_empty": -2.28}}, "dipole_e_Å": -0.4}, "the free molecule": {"bonded_neighbours_Å": {"O197": "H198 0.96, H199 0.96", "H198": "O197 0.96"}, "bader_charges_e": {"O197": -1.13, "H198": 0.57}, "homo_lumo_gap_eV": {"r²SCAN+rVV10": 7.22, "HSE06-D3(BJ)": 7.97}}, "the bound molecule": {"bonded_neighbours_Å": {"Co87": "O67 1.98, O72 2.01, O71 2.02, O107 2.12, O197 2.14", "O164": "P163 1.56, Co88 2.05", "O197": "H198 0.98, H199 0.98, Co87 2.14", "H198": "O197 0.98"}, "bader_charges_e": {"Co87": 1.34, "O164": -1.52, "O197": -1.24, "H198": 0.63, "sum over the atoms from the gas": 0.02}, "moments_muB": {"cell": 0.0, "Co86": 2.59, "Co93": 2.57, "Co87": -2.57, "Co94": -2.55}, "gap_eV": {"r²SCAN+rVV10": 0.99, "HSE06-D3(BJ)": 2.71}, "dipole_e_Å": -0.71}}, "vibrations": {"method": "r²SCAN+rVV10, harmonic, with imaginary wavenumbers written as negative", "moving_atoms": "H3O3", "zero_point_energy_less_the_reactants_eV": 0.12, "wavenumbers_per_cm": [3613, 3476, 3427, 1578, 1117, 921, 872, 824, 814, 612, 516, 412, 396, 362, 287, 267, 219, 171]}, "positions_Å": "O67 4.67 -4.56 12.13; O71 7.90 -4.66 12.29; O72 6.39 -1.91 12.29; Co87 6.25 -3.78 13.05; Co88 4.77 -0.96 12.77; O107 6.17 -5.65 14.04; P163 4.73 0.83 15.23; O164 4.66 -0.66 14.80; O197 6.19 -2.96 15.02; H198 5.77 -2.07 15.07; H199 7.15 -2.84 15.12"}, "reactions": [{"sort": "the group's replacement by the co-reactant", "equation": "C₄H₉O₃P* + H* + H₂O → BuPO₃H₂ + OH*", "outcome": "DFT joined no sound path from the reactants to the product. A further search near the proposed top found a saddle.", "doubts": ["Some of these results are doubtful; see the notes after them."], "values": [{"quantity": "barrier, from the bound molecule to the highest saddle", "eV": {"r²SCAN+rVV10": 1.17, "HSE06-D3(BJ)": 1.22, "optB88-vdW": 1.29, "rev-vdW-DF2": 1.28}, "agreement": "The slab's 4 methods with dispersion span 0.12 eV, or 10% of r²SCAN+rVV10's value."}, {"quantity": "energy of the highest saddle, from the reactants apart", "eV": {"r²SCAN+rVV10": 0.69, "HSE06-D3(BJ)": 0.86, "optB88-vdW": 0.7, "rev-vdW-DF2": 0.75}, "agreement": "The slab's 4 methods with dispersion agree on the sign, and span 0.17 eV, or 25% of r²SCAN+rVV10's value."}, {"quantity": "reaction energy with the by-product in the gas, from the reactants apart", "eV": {"r²SCAN+rVV10": 2.04, "HSE06-D3(BJ)": 2.12, "optB88-vdW": 1.79, "rev-vdW-DF2": 1.53}, "agreement": "The slab's 4 methods with dispersion agree on the sign, and span 0.59 eV, or 29% of r²SCAN+rVV10's value."}], "states": [{"state": "the saddle", "lengths_Å": {"H198–O146": 1.46, "H157–O147": 1.01, "O197–Co96": 1.98, "O197–H198": 1.02, "O119–H157": 1.64, "O145–Co81": 2.01, "O146–Co96": 3.44, "O147–Co93": 2.51}, "imaginary_wavenumber_per_cm": 73, "bonded_neighbours_Å": {"Co81": "O66 1.91, O65 1.95, O77 1.97, O145 2.01", "Co93": "O77 1.94, O78 1.98, O73 2.00, O113 2.07", "Co96": "O77 1.92, O80 1.94, O76 1.95, O197 1.98", "O119": "H120 0.97, Co92 2.01", "O145": "P144 1.53, Co81 2.01", "O146": "P144 1.50", "O147": "H157 1.01, P144 1.60", "H157": "O147 1.01", "O197": "H199 0.97, H198 1.02, Co96 1.98", "H198": "O197 1.02"}, "bader_charges_e": {"Co81": 1.29, "Co93": 1.33, "Co96": 1.27, "O119": -1.29, "O145": -1.52, "O146": -1.54, "O147": -1.48, "H157": 0.65, "O197": -1.27, "H198": 0.65}, "moments_muB": {"cell": 0.0, "Co87": -2.62, "Co86": 2.58, "Co93": 2.57, "Co94": -2.55}, "gap_eV": {"r²SCAN+rVV10": 0.99, "HSE06-D3(BJ)": 2.64}, "dipole_e_Å": -0.59}, {"state": "the surface after the step", "is": "a minimum", "lengths_Å": {"O197–Co85": 1.97}, "bonded_neighbours_Å": {"Co85": "O70 1.95, O69 1.95, O197 1.97, O65 1.98", "Co88": "O72 1.94, O68 1.95, O69 1.96, O109 2.01", "Co89": "O73 1.93, O74 1.94, O69 1.94, O113 2.03", "O113": "H138 0.97, H157 1.02, Co89 2.03", "O197": "H199 0.97, Co85 1.97"}, "bader_charges_e": {"Co85": 1.28, "Co88": 1.28, "Co89": 1.27, "O113": -1.26, "O197": -1.26}, "moments_muB": {"cell": 0.0, "Co86": 2.61, "Co82": -2.56, "Co92": 2.54, "Co85": -2.53}, "gap_eV": {"r²SCAN+rVV10": 0.94, "HSE06-D3(BJ)": 2.66}, "band_edges_from_the_vacuum_eV": {"r²SCAN+rVV10": {"highest_filled": -4.22, "lowest_empty": -3.28}, "HSE06-D3(BJ)": {"highest_filled": -5.49, "lowest_empty": -2.83}}, "dipole_e_Å": -0.77, "other_bonds_since_the_reactants": "Co88–O109, Co89–O113 and O113–H157 formed, and Co82–O107, Co87–O109, Co93–O113 and O119–H157 parted"}], "positions_Å": {"the saddle": "O65 1.55 0.84 12.28; O66 -0.03 3.51 12.16; O73 -4.78 0.95 12.19; O76 -3.37 -1.90 12.06; O77 -1.70 0.92 12.25; O78 -3.15 3.79 12.25; O80 -0.02 -1.80 12.23; Co81 -0.05 1.75 12.91; Co85 3.16 1.80 12.79; Co88 -7.94 -0.96 12.80; Co89 -6.41 1.84 12.75; Co92 -4.81 -0.86 12.90; Co93 -3.20 1.93 12.94; Co96 -1.74 -0.98 12.57; O113 -4.36 2.87 14.37; H114 -5.09 2.48 14.87; O119 -4.48 -0.41 14.83; H120 -5.21 0.19 15.04; P144 -0.97 1.00 15.78; O145 -0.13 1.94 14.91; O146 -0.55 -0.45 15.76; O147 -2.44 1.20 15.21; H157 -3.18 0.50 15.23; C159 -5.04 0.09 19.57; C160 -6.44 0.44 19.09; C161 -6.51 0.49 17.57; C162 -7.85 1.00 17.04; P163 -7.92 0.94 15.25; O164 -8.05 -0.54 14.81; O165 -9.15 1.71 14.75; O166 -6.60 1.52 14.73; H167 -4.70 -0.86 19.15; H168 -4.32 0.86 19.25; H169 -4.98 0.02 20.66; H170 -6.75 1.41 19.50; H171 -7.16 -0.30 19.47; H172 -5.71 1.14 17.20; H173 -6.30 -0.51 17.17; H174 -8.69 0.41 17.43; H175 -8.02 2.04 17.34; O197 -2.18 -1.67 14.38; H198 -1.57 -1.22 15.05; H199 -3.09 -1.39 14.60", "the surface after the step": "O65 1.61 0.98 12.22; O66 -0.11 3.65 12.29; O73 -4.75 0.83 12.19; O76 -3.21 -1.84 12.21; O77 -1.62 0.90 12.16; O78 -3.21 3.68 12.21; O80 -0.01 -1.76 12.24; Co81 -0.04 1.82 12.83; Co85 3.26 1.86 12.85; Co92 -4.80 -0.99 12.96; Co93 -3.21 1.84 12.83; Co96 -1.65 -0.92 12.89; O113 -5.88 1.85 14.80; O119 -5.24 -0.61 14.83; H120 -4.70 -1.11 15.45; P144 -1.70 0.90 15.28; O145 -0.34 1.49 14.80; O146 -1.76 -0.59 14.85; O147 -2.89 1.70 14.77; H157 -5.45 0.94 14.98; O197 3.50 1.64 14.80; H199 4.24 2.15 15.15"}, "notes_on_the_results": {"doubts": ["Its top has no imaginary vibration among the atoms that were moved, so it's very flat, or needs more of the face to move.", "Its saddle is that of one stage of the reaction, and wasn't joined to the reactants and the product, so a higher one may lie on the way.", "By the surface after the step, Co82–O107 and O119–H157 parted too. The energies include that."]}}], "rates": {"about": "Rates are by transition-state theory, from each named method's energies on r²SCAN+rVV10's structures, with a value for each temperature. The spread is the range of the methods' logarithms. rev-vdW-DF2 and optB88-vdW are close kin, so their agreement shows little. Gases are ideal, with their translation, rigid rotation, symmetry number and spin. Calculated vibrations are r²SCAN+rVV10's harmonic ones, of the whole molecule and of the surface's light atoms that it engages. A small imaginary one counts as real, and any under 50 cm⁻¹ is raised to that. Every site is taken to cover 0.2 nm², to match the calculated one, to ignore its neighbours and to trap each molecule that strikes it while it's empty. Desorption follows from that by detailed balance. “At once” marks a constant over kT/h, about 10¹³ s⁻¹, where this theory fails and no spread is given. A reaction's rate is how fast an unreacted site is converted for good, if that were its only reaction. A layer's group that leaves as a molecule counts as lost only once it's in the gas. The rate includes the wait for a molecule, so it can't exceed the collisions, and methods that all reach that limit may still differ on the barrier. Tunnelling, other conformers and a weakly bound molecule's free gliding are left out, so the spread isn't the whole error. These are single steps on an ideal face, and not rates of growth. Where a top has no imaginary vibration, its softest one is taken as the reaction's.", "celsius": [150, 250, 350, 450], "gas_pressure_Pa": 10, "log10_collisions_with_a_site_per_second": [4.8, 4.7, 4.7, 4.7], "the_whole_molecule": {"vibrations": "calculated", "entropy_of_adsorption_J_per_mol_K_at_250_C_and_1_bar": -155, "desorption": {"log10_prefactor_per_second_at_250_C": 16.6, "arrhenius_activation_energy_eV_at_250_C": {"r²SCAN+rVV10": 0.37, "rev-vdW-DF2": 0.41, "optB88-vdW": 0.48}, "log10_rate_constant_per_second": {"r²SCAN+rVV10": [12.2, 13.0, "at once", "at once"], "rev-vdW-DF2": [11.7, 12.6, "at once", "at once"], "optB88-vdW": [10.9, 12.0, 12.7, "at once"], "HSE06-D3(BJ)": ["at once", "at once", "at once", "at once"]}}, "log10_share_of_sites_taken_if_it_did_not_react": {"r²SCAN+rVV10": [-7.4, -8.3, -8.9, -9.3], "rev-vdW-DF2": [-6.9, -7.9, -8.6, -9.0], "optB88-vdW": [-6.1, -7.3, -8.0, -8.6], "HSE06-D3(BJ)": [-8.9, -9.5, -9.9, -10.2], "spread": [2.8, 2.2, 1.9, 1.6]}}, "reactions": [{"equation": "C₄H₉O₃P* + H* + H₂O → BuPO₃H₂ + OH*", "vibrations": "calculated", "over_its_transition_state_from_the_bound_molecule": {"log10_prefactor_per_second_at_250_C": 12.2, "arrhenius_activation_energy_eV_at_250_C": {"r²SCAN+rVV10": 1.12, "rev-vdW-DF2": 1.23, "optB88-vdW": 1.24, "HSE06-D3(BJ)": 1.17}, "log10_rate_constant_per_second": {"r²SCAN+rVV10": [-1.1, 1.4, 3.1, 4.4], "rev-vdW-DF2": [-2.5, 0.3, 2.2, 3.6], "optB88-vdW": [-2.5, 0.3, 2.2, 3.6], "HSE06-D3(BJ)": [-1.8, 0.9, 2.7, 4.0], "spread": [1.4, 1.1, 0.9, 0.8]}}, "log10_chance_that_a_colliding_molecule_reacts_before_it_leaves": {"r²SCAN+rVV10": [-19.3, -14.7, -11.6, -9.8], "rev-vdW-DF2": [-14.2, -12.3, -11.0, -10.1], "optB88-vdW": [-16.3, -12.4, -10.6, -9.7], "HSE06-D3(BJ)": [-20.2, -15.5, -12.4, -10.9], "spread": [6.0, 3.2, 1.8, 1.2]}, "log10_rate_per_site_per_second": {"r²SCAN+rVV10": [-14.5, -10.0, -6.9, -5.1], "rev-vdW-DF2": [-9.4, -7.6, -6.3, -5.4], "optB88-vdW": [-11.5, -7.7, -5.9, -5.0], "HSE06-D3(BJ)": [-15.4, -10.7, -7.7, -6.2], "spread": [6.0, 3.1, 1.8, 1.2]}}]}, "notes_on_the_results": {"doubts": ["The layer is crowded, in that its weakest molecule gains 0.6 eV less than a lone one in r²SCAN+rVV10. Any one molecule's loss can relieve that, so a fast loss may only thin the layer.", "The face has rearranged under the bound molecule, in that 2 of its Co–O bonds parted. The binding includes that, and no barrier to it was searched for."]}, "run_times": ["r²SCAN+rVV10 relaxation in our DFT code, with the learned potential PET-MAD, given Zn for Co, choosing the steps, 6 runs (180 to 199 atoms): 878 to 1,533 s each on 16 vCPUs (AMD EPYC, Intel Xeon).", "r²SCAN+rVV10 single point in our DFT code, with a search for lower electronic states, 7 runs (180 to 199 atoms): 612 to 2,223 s each on 16 vCPUs (AMD EPYC, Intel Xeon).", "r²SCAN+rVV10 relaxation of a molecule in our DFT code, with the learned potential PET-MAD choosing the steps, 2 runs (3 to 19 atoms): 14 to 69 s each on 8 vCPUs (AMD EPYC, Intel Xeon).", "r²SCAN+rVV10 single point of a molecule in our DFT code, with a search for lower electronic states, 2 runs (3 to 19 atoms): 15 to 79 s each on 8 vCPUs (AMD EPYC, Intel Xeon).", "search for the step's paths with the learned potential PET-MAD and D3(BJ) (199 atoms): 12,668 s on 32 vCPUs (AMD EPYC).", "r²SCAN+rVV10 search for saddles and their ends in our DFT code, with the learned potential PET-MAD, given Zn for Co, choosing the steps (199 atoms): 54,024 s on 16 vCPUs (Intel Xeon).", "search for the lowest product with the learned potential PET-MAD and D3(BJ) (199 atoms): 1,051 s on 32 vCPUs (AMD EPYC).", "r²SCAN+rVV10 search near a path's top in our DFT code, with the learned potential PET-MAD, given Zn for Co, choosing the steps (199 atoms): 6,592 s on 16 vCPUs (Intel Xeon).", "rev-vdW-DF2 single point in our DFT code, with a search for lower electronic states, 4 runs (180 to 199 atoms): 308 to 997 s each on 16 vCPUs (AMD EPYC, Intel Xeon).", "optB88-vdW single point in our DFT code, with a search for lower electronic states, 4 runs (180 to 199 atoms): 208 to 350 s each on 16 vCPUs (AMD EPYC, Intel Xeon).", "HSE06-D3(BJ) single point in our DFT code, with a search for lower electronic states, 4 runs (180 to 199 atoms): 1,543 to 4,479 s each on 16 vCPUs (AMD EPYC, Intel Xeon).", "anneals by molecular dynamics, and relaxations with a learned potential, and not DFT (180 atoms): 56 s on one shared H100.", "rev-vdW-DF2 single point of a molecule in our DFT code, with a search for lower electronic states, 2 runs (3 to 19 atoms): 9 to 40 s each on 8 vCPUs (AMD EPYC, Intel Xeon).", "optB88-vdW single point of a molecule in our DFT code, with a search for lower electronic states, 2 runs (3 to 19 atoms): 16 to 42 s each on 8 vCPUs (AMD EPYC, Intel Xeon).", "HSE06-D3(BJ) single point of a molecule in our DFT code, with a search for lower electronic states (3 atoms): 10 s on 8 vCPUs (AMD EPYC).", "HSE06-D3(BJ) single point of a molecule in our DFT code, with a search for lower electronic states (19 atoms): 22 s on 16 vCPUs (AMD EPYC).", "r²SCAN+rVV10 force constants by finite differences in our DFT code, 11 runs (180 to 199 atoms): 1,111 to 4,479 s each on 16 vCPUs (AMD EPYC, Intel Xeon).", "r²SCAN+rVV10 force constants by finite differences in our DFT code, 2 runs (3 to 19 atoms): 57 to 752 s each on 8 vCPUs (AMD EPYC)."]}